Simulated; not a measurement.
{"formula": "ScZrFe2Ge2C", "space_group": "Cm", "property": "Bader charges", "method": {"name": "r²SCAN, with Bader's analysis of the density", "program": "our DFT code", "known_error": "In our tests on over 100 crystals, our DFT code's and VASP's mean charges of an element differed by 0.01 e in the median, and by about 0.3 e at most, in perchlorates, where our DFT code's match a calculation with all the electrons."}, "notes": ["A Bader charge is not an oxidation state: in a salt it's usually smaller, and in an alloy it also counts how the atoms share the space.", "Our own script averages the atoms' charges, and gives any maximum of the density on a bond between two like atoms of a non-metal or metalloid to those atoms.", "Electrons between the atoms, as in an electride, count as an atom's unless the density has a maximum there.", "The remaining notes are on the crystal's structure and ground state.", "r²SCAN puts the magnetic metals Cr, Fe and Co too low in energy beside many of their compounds, so one that has been made can seem unstable, most of all where that element is among its competing phases.", "A non-collinear magnetic order, of which none was calculated, may be lower.", "r²SCAN can give a metal moments that are too large, or that the real one lacks, and can choose the wrong order."], "values": {"mean_charges_e": {"Sc": 1.61, "Zr": 1.69, "Fe": 0.24, "Ge": -1.03, "C": -1.72}, "mean_basin_volumes_Å3": {"Sc": 10.8, "Zr": 13.9, "Fe": 12.1, "Ge": 20.5, "C": 13.2}}, "structure": {"cell": {"a": 10.312, "b": 3.621, "c": 6.66, "beta": 123.89}, "sites": [["Sc", "2a", 0, 0, 0], ["Zr", "2a", 0.121, 0, 0.5577], ["Fe", "2a", 0.3581, 0, 0.1983], ["Fe", "2a", 0.7638, 0, 0.3595], ["Ge", "2a", 0.4163, 0, 0.6215], ["Ge", "2a", 0.7047, 0, 0.9401], ["C", "2a", 0.5623, 0, 0.2845]], "relaxed_in": "r²SCAN", "starting_structure": "a calculated one from the Open Quantum Materials Database"}, "ground_state": {"method": "r²SCAN", "program": "our DFT code", "energy_above_hull_meV_per_atom": 52, "magnetic_order": "antiferromagnetic"}, "run_times": {"this_property": ["Our DFT code, r²SCAN single point with Bader charges (14 atoms, 540 k-points, spin-polarised): 2.4 min on 16 vCPUs (AMD EPYC)."]}}